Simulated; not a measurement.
{"formula": "SrLu2O4", "space_group": "Pnma", "property": "point defect", "of": {"defect": "Sr vacancy"}, "method": {"name": "r²SCAN supercell at one k-point, searched from several starting structures in PBEsol, corrected for its size, and set against HSE06's band edges", "program": "VASP 6.6.1, with our DFT code for the band edges and the permittivity, and pydefect 0.10.1 for the correction"}, "notes": ["Charges from +2 to −2 were calculated, in a supercell of 84 atoms whose images lie 10.0 Å apart. There, at one mean-value k-point, away from Γ, VASP relaxed 39 defect structures with PBEsol, and then, with r²SCAN, the best at each charge that the defect held. A relaxation stops, often at its first step in the second functional, once it is predicted to gain under 4 meV more in the first or 8 meV in the second, and that gain is counted. One that runs out of steps may have up to 50 meV left. The size correction (after Kumagai and Oba) uses a static permittivity of 15.9 to 17.7 by axis.", "At a charge of 0 or above, the vacancy's holes can bond the anions around it in many ways. So further starting structures brought those anions together, or moved one towards the empty site. The most promising new structures, if any, were also relaxed in r²SCAN, and count where it finds them clearly lower. A still lower one isn't ruled out.", "Only the nearest neighbours are listed, so longer bonds may be left out.", "The remaining notes are on the crystal's structure and ground state.", "The gap in r²SCAN is typically 20 to 30% too narrow, by our tests."], "caution": "Some of these results are doubtful; see the notes after them.", "values": {"stable_charges": null, "transition_levels": null, "formation_energy_with_fermi_level_at_valence_band_top_eV": null, "formation_energy_with_fermi_level_in_mid_gap_eV": null}, "structure": {"cell": {"a": 9.965, "b": 3.331, "c": 11.73}, "sites": [["Sr", "4c", 0.2462, 0.25, 0.1508], ["Lu", "4c", 0.0739, 0.25, 0.3883], ["Lu", "4c", 0.0786, 0.25, 0.8912], ["O", "4c", 0.0757, 0.25, 0.5762], ["O", "4c", 0.2902, 0.25, 0.8306], ["O", "4c", 0.3776, 0.25, 0.521], ["O", "4c", 0.4816, 0.25, 0.2832]], "relaxed_in": "r²SCAN", "starting_structure": "a calculated one from the Open Quantum Materials Database"}, "ground_state": {"method": "r²SCAN", "program": "our DFT code", "energy_above_hull_meV_per_atom": 0, "magnetic_order": "none"}, "notes_on_the_results": {"notes": ["The band edges are HSE06's, by our DFT code, 5.3 eV apart. Aligned by the mean electrostatic potential, HSE06's valence-band top lies 0.94 eV below r²SCAN's, and its conduction-band bottom 0.30 eV above r²SCAN's, whose gap is 4.06 eV with the supercell's settings. Unless it is said below, a deep level stays put while those edges move, so its depth changes by that edge's shift.", "The defect's levels aren't settled, since r²SCAN puts Lu's 4f levels so high that they make much of the valence-band top, and would take a hole that belongs elsewhere.", "What follows is what came out all the same, and none of it is settled. As the Fermi level rises through the gap, the defect's charge goes from +2 to 0, then −1, then −2. (+2/0) isn't settled: at a charge of +1, its electron might trap itself in so polar a crystal, and no distortion that would trap it was calculated. Whatever that state's energy, the charges +2 and 0 cross 0.06 eV above the valence-band top and 5.24 eV below the conduction-band bottom. The charge of 0 may not be stable at all, since the state at a charge of +1 may lie lower. (0/−1) isn't settled: it comes out 0.26 eV above the valence-band top and 5.04 eV below the conduction-band bottom, but would move towards the trapped hole's level by as much as that one is too deep. The crossing (0/−2) doesn't depend on that, and lies 0.57 eV above the valence-band top. (−1/−2) lies 0.88 eV above the valence-band top and 4.42 eV below the conduction-band bottom: its hole traps itself on and around one Lu (one with 6 O neighbours). That comes from the closed shell's own orbital, counted from the band edge, which avoids the self-interaction that spreads such a carrier. This level moves with that edge, so HSE06's shift is no part of its depth. In our tests a carrier that spreads this far over its neighbours came out 0.2 to 0.3 eV too deep in a cell of the usual size.", "At a charge of −2, its 8 nearest O (at first 2.57 to 2.81 Å away) move about 0.15 Å outwards. At a charge of 0, one O atom nearby moves 1.1 Å, and then has 1 O at 1.54 Å. At a charge of +2, one O atom nearby moves 1.6 Å, and then has 1 O at 1.51 Å, and 4 atoms have between them formed 2 O–O bonds of 1.51 to 1.55 Å. At a charge of −1 the defect has the trapped hole. 30% of its orbital is on one Lu, with 40% in all on two O nearby. The Lu's 6 bonds to O, of 2.19 to 2.30 Å, shorten by between 0.02 and 0.07 Å.", "Formation energy, not settled: −0.26 eV with the Fermi level in mid-gap (3.78 eV at the valence-band top and −5.56 eV at the conduction-band bottom), under the conditions of growth that favour the defect most, with a chemical potential, counted from the element at 0 K, of −5.04 eV for Sr, in equilibrium with O₂ gas at 1000 K and 1 bar and solid Lu₂O₃ from the Materials Project. Under the conditions that favour it least, it costs 5.04 eV more. Where the energy is below zero, the defect would form until it had moved the Fermi level.", "At a charge of −1 the defect can capture an electron from the conduction-band bottom, which frees 4.42 eV. Its luminescence isn't settled, since its levels aren't, so these numbers are only for information. The atoms then move, by 1.7 amu^½ Å in mass-weighted distance, and give 0.63 eV to phonons, so the emission peaks at 3.79 eV. Of that relaxation, 0.31 eV is the correction for the cell's size, mostly for the ions' polarisation beyond it. The motion and its forces are only those within the cell. By the forces that set off that motion, the phonons' mean energy is 60 meV, and so the Huang–Rhys factor is 10. That makes the band 0.46 eV wide at half its height in the cold, and 0.51 eV at 300 K. The two states' parabolas cross 5.7 eV up, which is the classical barrier to capture without light. Any error in HSE06's gap passes into these energies.", "These further numbers aren't settled. With a calculated band mass of 0.69 free-electron masses, a hydrogen-like model would bind the electron at a charge of +1 by roughly 0.13 eV.", "The remaining notes are on the crystal's structure and ground state.", "Learned potentials relaxed some other structures of this formula and put them higher, and DFT didn't calculate them, so one may still be lower."], "on_the_method": {"known_error": "This sort of defect wasn't checked systematically, but donors' levels deeper than 0.1 eV were 0.4 eV from measured ones on average, and anion vacancies' 0.6 eV; formation energies were 0.5 eV off for Schottky and Frenkel pairs, nearly all in halides, and a like calculation of neutral oxygen vacancies was 0.8 eV off."}}, "run_times": {"this_property": ["Our DFT code, r²SCAN single point (28 atoms, 24 k-points): 17 s on 4 vCPUs (AMD EPYC).", "Our DFT code, HSE06 single point (28 atoms, 12 k-points): 86 s on 16 vCPUs (AMD EPYC).", "Our DFT code, r²SCAN single point with band energies (28 atoms, 48 k-points, bands at 4 k-points): 30 s on 4 vCPUs (AMD EPYC).", "Our DFT code, r²SCAN DFPT Γ-point phonons, permittivity and Born charges with their ground state (28 atoms, 24 k-points, further k-points of its own for the field's response): 2.2 min on 16 vCPUs (AMD EPYC).", "pydefect, finite-size charge corrections, 33 runs: 2 to 6 s each on 4 vCPUs, summing to 95 s.", "Its runs, timed or not, include those on the perfect crystal, and any on an element, but not those behind its hull of competing phases."]}}